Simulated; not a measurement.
{"formula": "Bi5Cu2O12", "space_group": "C2/m", "property": "orbital make-up of the electronic states", "method": {"name": "r²SCAN+U (U = 3 eV on Cu), with Löwdin's projections of the states", "program": "our DFT code", "known_error": "In our tests on eleven compounds of Cr to Ni, VASP's U, which acts on other orbitals than our DFT code's, gave the d states 1 to 9 points more of the valence edge, in one made the lowest empty state another band's, and moved the d states' centre up by up to 0.4 eV and the anion's p down by up to 0.6 in the five where those were compared, while another choice of orbitals often changes a share by 10 to 60% of itself."}, "notes": ["Our DFT code projects the states on free atoms' orbitals, made orthogonal by Löwdin's method, and our own script averages over energy, so counts and shares are approximate.", "A shell's centre is the mean energy of the middle 80% of its filled states, over all its element's atoms, and its marks are the means around their 10% and 90% points. Its count includes its share of the bonds, so a formally empty shell has one too.", "What a shell has below the lowest energy that is counted, as in the 2s bands of N, O and F, is left out, so its count can be short.", "Energies are from the Fermi level, and states are counted down to −12 eV, or −17 for Bi 6s. A shell may have gaps between its marks, so its centre is a mean and needn't be a level. Weight in a distant band can pull a mark far out, and the centre too.", "The U lowers the filled states of the shell that it acts on and raises the empty ones, so these figures depend on its size.", "Densities of states are of both spins, and are converged to about 5%, except beside narrow peaks and in dips. Those at the Fermi level are averaged over about 0.1 eV, so beside a steep edge they take in its tail.", "The rest of the states lies in shells that aren't named, such as most elements' outer s, or in no orbital, as between the atoms. Most metals' empty p shells aren't projected on, so their neighbours' counts and shares take in part of that weight.", "These states are calculated without spin–orbit coupling, which would split Bi 6p.", "The remaining notes are on the crystal's structure and ground state.", "r²SCAN+U can choose the wrong magnetic order, or give one to a crystal that really has none."], "caution": "The crystal's structure or ground state is in some doubt; see the notes after the results.", "values": {"filled_shells": {"Bi 6s": {"electrons_per_atom": 1.6, "centre_eV": -8.72, "lower_mark_eV": -10.6, "upper_mark_eV": -1.0}, "Bi 6p": {"electrons_per_atom": 1.2, "centre_eV": -4.29, "lower_mark_eV": -6.1, "upper_mark_eV": -2.2}, "Cu 3d": {"electrons_per_atom": 8.9, "centre_eV": -5.09, "lower_mark_eV": -6.7, "upper_mark_eV": -2.7}, "O 2p": {"electrons_per_atom": 5.0, "centre_eV": -2.99, "lower_mark_eV": -6.2, "upper_mark_eV": -0.9}}, "states_at_the_fermi_level_per_eV_per_atom": 0.22, "mean_states_per_eV_per_atom_in_ranges_from_the_fermi_level": {"−1.5 to 0 eV": 0.51, "−0.3 to 0 eV": 0.29, "0 to 0.3 eV": 0.17, "0 to 1.5 eV": 0.19}, "shares_at_the_fermi_level_percent": {"O 2p": 71, "Bi 6s": 18, "Cu 3d": 5, "Bi 6p": 3, "the rest": 3}, "states_at_the_fermi_level_per_eV_per_atom_of_its_element": {"Bi 6s": 0.15, "Bi 6p": 0.026, "Cu 3d": 0.11, "O 2p": 0.24}}, "structure": {"cell": {"a": 12.525, "b": 6.037, "c": 7.058, "beta": 107.58}, "sites": [["Bi", "2a", 0, 0, 0], ["Bi", "4i", 0.3142, 0, 0.6588], ["Bi", "4i", 0.3159, 0, 0.1505], ["Cu", "4h", 0, 0.2402, 0.5], ["O", "4i", 0.0015, 0, 0.6934], ["O", "4i", 0.5008, 0, 0.6861], ["O", "8j", 0.1313, 0.2384, 0.0701], ["O", "8j", 0.1651, 0.2678, 0.5873]], "relaxed_in": "r²SCAN+U (U = 3 eV on Cu)", "starting_structure": "a calculated one from the Alexandria database"}, "ground_state": {"method": "r²SCAN+U", "program": "our DFT code", "energy_above_hull_meV_per_atom": 107, "magnetic_order": "ferromagnetic"}, "notes_on_the_results": {"notes": ["Within 1.5 eV of the Fermi level the density of states, per eV and atom and averaged over about 0.1 eV, is highest (0.75) at the lower end of that range. Within 1.5 eV of the Fermi level it is lowest (0.095) at +0.30 eV.", "The remaining notes are on the crystal's structure and ground state.", "The electrons with a U may settle in several states, and this is the lowest that a search found in this cell.", "The crystal comes out as a metal with its U, which suits insulators: a U favours moments, and an order of charges or orbitals that would open a gap can be missed."]}, "run_times": {"this_property": ["Our DFT code, r²SCAN+U single point with density of states (19 atoms, 294 k-points, 1,440-point k-mesh for the density of states, spin-polarised): 2.8 min on 16 vCPUs (AMD EPYC)."]}}